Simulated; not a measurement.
{"formula": "Tl2CuBr3Cl", "space_group": "Immm", "property": "magnetic ground state among collinear orders", "method": {"name": "r²SCAN+rVV10", "program": "dft", "known_error": "On oxides and halides that come out as metals without a U in our tests, it told rightly whether a magnet has a net moment or is an antiferromagnet in 25 of 44, and gave moments to 32 of 38 that have no magnetic order. Its competing phases and elements may have used any of our builds. Put on one zero, their energies agreed within 0.13 meV per atom in nine of ten, but about one magnetic run in fifty ended in another state."}, "notes": ["The moments are spins alone, and a site's is that within a sphere whose radius is about 0.4 of its atom's shortest bond.", "A label such as Br1 counts that element's sites, in the structure's order.", "The values with spin–orbit coupling rest on a further run, with no atom moved and the spins started along c. All the others leave it out.", "r²SCAN binds monovalent Cu in halides too weakly against divalent Cu and the metal, by 0.3 to 0.5 eV for each Cu atom in our tests against measurement. So it makes the real CuCl, CuBr and CuI unstable, and halides with less Cu too stable.", "Without a U, r²SCAN+rVV10 can turn an insulating oxide or halide with moments into a metal.", "r²SCAN+rVV10 can give a metal moments that are too large, or that the real one lacks, and can choose the wrong order."], "caution": "Some of these results are doubtful; see the notes after them.", "values": {"magnetic_order": "antiferromagnetic", "kind_of_order_is_decided_in_this_method": false, "net_moment_μB_per_formula_unit": 0.0, "site_moments_μB": {"Cu": [0.44, -0.44], "Br1": [0.1, -0.1, 0.0], "Br2": [0.08, -0.08], "Cl": [0.08, -0.08]}, "with_spin_orbit": {"sizes_of_spin_moments_μB": {"Cu": 0.45}}, "without_it_on_the_same_k_points": {"sizes_of_spin_moments_μB": {"Cu": 0.45}}, "list_of_orders": [{"order": "parallel spins", "energy_meV_per_magnetic_atom": 0}, {"order": "spins opposed in none of the Cu–Cu pairs at 4.83 Å, none at 5.07 Å and all at 8.77 Å", "energy_meV_per_magnetic_atom": 0.8}, {"order": "the ground state's order (spins opposed in none of the Cu–Cu pairs at 4.83 Å, half at 5.07 Å and 1/4 at 8.77 Å)", "energy_meV_per_magnetic_atom": 5.6}, {"order": "spins opposed in none of the Cu–Cu pairs at 4.83 Å, all at 5.07 Å and half at 8.77 Å (0.3 μB on Cu)", "energy_meV_per_magnetic_atom": 32}, {"order": "spins opposed in all of the Cu–Cu pairs at 4.83 Å, all at 5.07 Å and half at 8.77 Å (0.2 μB on Cu)", "energy_meV_per_magnetic_atom": 47}]}, "structure": {"cell": {"a": 4.847, "b": 5.078, "c": 16.024}, "sites": [["Tl", "4i", 0, 0, 0.3604], ["Cu", "2a", 0, 0, 0], ["Br", "2d", 0.5, 0, 0.5], ["Br", "4i", 0, 0, 0.1583], ["Cl", "2b", 0, 0.5, 0.5]], "relaxed_in": "r²SCAN+rVV10", "starting_structure": "a calculated one from the Alexandria database"}, "ground_state": {"method": "r²SCAN+rVV10", "program": "dft", "energy_above_hull_meV_per_atom": 21}, "notes_on_the_results": {"notes": ["By their coarse meshes of k-points, the list's energies can be several meV off.", "The magnetic order is undecided, since the lowest states are too close to rank with confidence. One of them has a net moment of 0.9 μB per formula unit, and the values are for another. Spins are parallel out to 4.85 Å, and opposed in half of the Cu–Cu pairs at 5.08 Å and in half at 7.02 Å. The spins form (011) layers 4.8 Å apart, two up and two down. The pairs that Br or Cl bridges at over 140° are Cu–Cl–Cu at 4.85 Å (180°), all parallel; and Cu–Br–Cu at 5.08 Å (180°), half opposed.", "This is the lowest state found from seven collinear starts. The list's distances and energies, per Cu, are from rougher runs with fewer k-points, on the structure relaxed from parallel spins. With the two compared states relaxed and with the full k-points, this state lies 0.4 meV per Cu below parallel spins. The list leaves out further states, from +36 up.", "In its magnetic order, a distortion shifts atoms by up to 0.01 Å, which is averaged out in the structure that is given."]}}